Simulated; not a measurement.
{"formula": "CsKCo2Br6", "space_group": "C2/c", "property": "electric field gradients and quadrupole couplings", "method": {"name": "r²SCAN+U+rVV10 (U = 2.3 eV on Co)", "program": "dft", "known_error": "In our tests on 74 crystals, none a known magnet or with a U, 83 quadrupole couplings lay typically 10% from the measured ones, but small ones can be far off, and in four salts with nearly degenerate d orbitals Fe's Mössbauer splittings were mostly 1.6 to 3 times too large."}, "notes": ["The gradients are for atoms at rest. Vzz is the tensor's principal value of largest size. A coupling is the size of eQVzz/h, for the isotope's tabulated quadrupole moment Q (Stone, IAEA, INDC(NDS)-0833, 2021). A site's number counts its element's sites in the structure's order.", "The gradients are those of the magnetic state, whose order, uneven filling of the orbitals or slight distortion can give a site a gradient or an asymmetry that the structure's symmetry forbids. Where it makes a site's atoms differ, the largest is given. An NQR line leaves out the hyperfine field of that order, which would split it.", "The remaining notes are on the crystal's structure and ground state.", "In our tests on five chlorides and bromides, the gap in r²SCAN with a U was up to 1.5 eV too narrow.", "r²SCAN+U+rVV10 can choose the wrong magnetic order, or give one to a crystal that really has none."], "caution": "The crystal's structure or ground state is in some doubt; see the notes after the results.", "values": {"sites": {"Cs": {"Vzz_1e21_V_per_m2": 4.51, "asymmetry": 0.37, "isotope": "133Cs", "quadrupole_coupling_size_MHz": 0.374, "highest_NQR_line_MHz": 0.079}, "K": {"Vzz_1e21_V_per_m2": -0.74, "asymmetry": 0.33, "isotope": "39K", "quadrupole_coupling_size_MHz": 1.08, "highest_NQR_line_MHz": 0.548}, "Co": {"Vzz_1e21_V_per_m2": 0.67, "asymmetry": 0.57, "isotope": "59Co", "quadrupole_coupling_size_MHz": 6.78, "highest_NQR_line_MHz": 1.4}, "Br1": {"Vzz_1e21_V_per_m2": 20.5, "asymmetry": 0.11, "Vzz_axis": "towards a neighbouring Co", "isotope": "79Br", "quadrupole_coupling_size_MHz": 153, "highest_NQR_line_MHz": 76.8}, "Br2": {"Vzz_1e21_V_per_m2": 20.8, "asymmetry": 0.71, "Vzz_axis": "at 28° to its shortest bond (to Co)", "isotope": "79Br", "quadrupole_coupling_size_MHz": 155, "highest_NQR_line_MHz": 84.0}, "Br3": {"Vzz_1e21_V_per_m2": 21.0, "asymmetry": 0.2, "Vzz_axis": "towards a neighbouring Co", "isotope": "79Br", "quadrupole_coupling_size_MHz": 157, "highest_NQR_line_MHz": 78.8}}}, "structure": {"cell": {"a": 14.476, "b": 13.255, "c": 7.557, "beta": 105.54}, "sites": [["Cs", "4e", 0, 0.1897, 0.25], ["K", "4e", 0, 0.6155, 0.25], ["Co", "8f", 0.2145, 0.0839, 0.7524], ["Br", "8f", 0.1157, 0.4244, 0.168], ["Br", "8f", 0.1378, 0.0316, -0.004], ["Br", "8f", 0.1696, 0.2545, 0.6797]], "relaxed_in": "r²SCAN+U+rVV10 (U = 2.3 eV on Co)", "starting_structure": "a calculated one from the Alexandria database"}, "ground_state": {"method": "r²SCAN+U+rVV10", "program": "dft", "energy_above_hull_meV_per_atom": 57, "magnetic_order": "antiferromagnetic"}, "notes_on_the_results": {"notes": ["By Löwdin's projections, Br1's p orbital along the axis of Vzz holds 1.76 electrons, and the two across it 1.93 each on average; Br2's p orbital along the axis of Vzz holds 1.76 electrons, and the two across it 1.89 each on average; Br3's p orbital along the axis of Vzz holds 1.76 electrons, and the two across it 1.92 each on average. These counts move charge from anions to cations, so they compare only between sites with like neighbours, and to about 0.03 electron. In our tests an imbalance of under 0.2 electron followed the gradient poorly.", "The remaining notes are on the crystal's structure and ground state.", "The electrons with a U may settle in several states, and this is the lowest that a search found in this cell."]}, "run_times": {"this_property": ["r²SCAN+U+rVV10 single point with electric field gradients (20 atoms, 60 k-points, spin-polarised): 1.9 min on 16 vCPUs (Intel Xeon).", "r²SCAN+U+rVV10 single point (20 atoms, 60 k-points, spin-polarised): 2.5 min on 16 vCPUs (Intel Xeon).", "Together these used 69 vCPU-minutes."]}}